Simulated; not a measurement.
{"conductor": "Ta (bcc)", "boundary": "Σ5 (310)[001] symmetric tilt boundary", "disorientation_deg": 36.9, "series": ["The resistance of grain boundaries in Ta (bcc): symmetric tilt about [001]", "The resistance of grain boundaries in Ta (bcc): the misorientation of the (310) twin, on other planes through [001]", "The resistance of the Σ5 (310)[001] symmetric tilt boundary in cubic conductors"], "method": "Landauer transmission at zero bias between two semi-infinite perfect crystals, from plane-wave PAW DFT in our DFT code, in r²SCAN, PBEsol, LAK (the meta-GGA of Lebeda, Aschebrock and Kümmel) and PBEsol+SOC (with spin–orbit coupling), all on one structure. The junction's potential comes from a slab of 140 atoms, with about 15 Å or more of each crystal, k-points that span 38 Å or more, a Gaussian smearing of 0.1 eV and no search for lower electronic states. Each crystal's potential comes from a bulk run of its own. The plane waves fade out smoothly around 330 eV in r²SCAN, 300 eV in PBEsol, 570 eV in LAK and 300 eV in PBEsol+SOC. The conductance per area, G, is averaged over the electrons' energies at 300 K, with the atoms at rest, and is summed over 271 inequivalent k-points in r²SCAN, which the program refined. With G₁ and G₂ the perfect crystals' ballistic conductances, the specific resistance is 1/G − (1/G₁ + 1/G₂)/2, a formula that takes the arriving electrons' directions to be randomised. 1 fΩ m² is 10⁻¹⁵ Ω m². In r²SCAN, PBEsol, LAK and PBEsol+SOC we left out the program's second self-consistent run, at 300 K and on refined k-points.", "structure_found_by": "The clean boundary is flat, ordered and at 0 K. 6,943 trials on interatomic potentials, ranked by the learned potential PET-MAD, proposed its forms. r²SCAN relaxed the best in a periodic bicrystal, whose boundaries are about 14 Å apart, and this is the lowest that ended soundly, or the simplest that ties with it. It was then set between two perfect crystals at r²SCAN's lattice, which were held at the offset of that bicrystal's grains, and r²SCAN relaxed the 20 Å between them again, in a slab with about 7 Å or more of each.", "tests": "On 15 ordered grain boundaries in 11 conductors, 25 Å of each crystal in the slab changed the resistance by at most 0.5%. Relaxing a region about 10 Å thicker around each of those boundaries changed its resistance by at most 2%. As a second code, SIESTA with TBtrans repeated 200 of our smaller ordered boundaries in PBEsol, on the same structures and by the same formula. Of those, 95 had a guest, and 183 were drawn at random. It gave no result on 2 more. Our DFT code's whole resistance differed from SIESTA's by a median 1.3%, and by at most 20%.", "lab_check": "This method missed its lab check. As a share of what measured polycrystals show for each boundary crossed, which is itself uncertain by up to twofold, the median resistance of clean coincidence boundaries was about 90% in Al, 20% in Cu and 20% in Ni. Against less certain measurements it was about 50% in Au and 80% in Mo. Aluminium's coherent twin resisted 9 times as much as in its one measurement, in each of two programs. Earlier studies by this method missed too, as real boundaries in bulk metals resisted more than the calculated ones.", "results": {"r²SCAN": {"specific_resistance_fOhm_m2": 1.32, "conductance_per_fOhm_m2": 0.5308, "perfect_crystal's_ballistic_conductance_per_fOhm_m2": 1.76, "percent_of_channels_reflected": 69.9, "program's_estimate_of_the_k_sum's_error_in_the_conductance_percent": 0.7}, "PBEsol": {"specific_resistance_fOhm_m2": 1.22, "conductance_per_fOhm_m2": 0.564, "perfect_crystal's_ballistic_conductance_per_fOhm_m2": 1.8, "percent_of_channels_reflected": 68.8, "program's_estimate_of_the_k_sum's_error_in_the_conductance_percent": 0.7}, "LAK": {"specific_resistance_fOhm_m2": 1.43, "conductance_per_fOhm_m2": 0.4925, "perfect_crystal's_ballistic_conductance_per_fOhm_m2": 1.67, "percent_of_channels_reflected": 70.6, "program's_estimate_of_the_k_sum's_error_in_the_conductance_percent": 0.7}, "PBEsol+SOC": {"specific_resistance_fOhm_m2": 1.23, "conductance_per_fOhm_m2": 0.5598, "perfect_crystal's_ballistic_conductance_per_fOhm_m2": 1.8, "percent_of_channels_reflected": 68.8, "program's_estimate_of_the_k_sum's_error_in_the_conductance_percent": 0.8}}, "range_across_methods_as_percent_of_their_mean": 16.5, "resistivity_that_one_such_boundary_across_a_line_every_10_nm_would_add_uOhm_cm": {"r²SCAN": 13.2, "PBEsol": 12.2, "LAK": 14.3, "PBEsol+SOC": 12.3}, "copper_calculated_likewise": {"boundary": "Σ5 (210)[001] symmetric tilt boundary", "specific_resistance_fOhm_m2": {"r²SCAN": 0.142, "PBEsol": 0.14, "LAK": 0.146}, "this_boundary's_over_that": {"r²SCAN": 9.3, "PBEsol": 8.7, "LAK": 9.8}}, "the_boundary": {"about": "In r²SCAN, for the clean boundary in the periodic bicrystal. A bond joins atoms within 3.99 Å. An atom is disturbed if its neighbours lie, as a root mean square, over a tenth of the shortest bond from their places in either grain. The grains are distorted even in their middles, so the bicrystal's two boundaries interact. ", "lattice_constants_A": [3.305, 3.305, 3.305], "energy_J_m2": 1.425, "excess_volume_A3_per_A2": 0.3, "repeat's_area_A2": 51.8, "the_boundary's_plane_is": "a glide plane", "disturbed_atoms_per_nm2": 42.5, "net_bonds_missing_per_nm2": 11.6, "shortest_distances_A": {"bicrystal": {"Ta–Ta": 2.64}, "bulk": {"Ta–Ta": 2.86}}}, "its_electrons": {"method": "r²SCAN", "percent_reflected_at_0.15_eV_below_the_Fermi_level_at_it_and_0.15_eV_above": [71, 70, 69], "least_and_most_Bader_charge_e": {"between_the_crystals": {"Ta": [-0.19, 0.33]}, "in_the_lower_crystal": {"Ta": 0.0}}}, "structure": {"repeat_in_the_plane_A": [[8.262, 5.2254, 0.0], [-1.6524, 5.2254, 0.0]], "lower_crystal": {"fills_the_heights_below_A": 3.636, "vectors_A": [[3.3048, 0.0, 0.0], [-1.6524, 5.2254, 0.0], [-1.6524, 2.0902, 1.0451]], "atoms_A": [["Ta", 2.066, 5.487, 6.249]]}, "atoms_between_A": [["Ta", 3.719, 6.533, 4.146], ["Ta", 7.021, 6.532, 4.169], ["Ta", 2.061, 1.292, 4.144], ["Ta", 3.714, 3.389, 5.19], ["Ta", 5.368, 8.625, 5.195], ["Ta", 0.417, 3.39, 5.211], ["Ta", 2.055, 5.493, 6.254], ["Ta", 5.37, 5.492, 6.244], ["Ta", 0.413, 0.257, 6.252], ["Ta", 3.743, 7.611, 7.279], ["Ta", 2.048, 2.349, 7.291], ["Ta", 7.023, 7.567, 7.304], ["Ta", 7.055, 4.482, 8.309], ["Ta", 3.658, 4.479, 8.3], ["Ta", 0.413, 4.41, 8.395], ["Ta", 1.982, 6.528, 9.247], ["Ta", 5.367, 6.532, 9.414], ["Ta", 0.45, 1.33, 9.449], ["Ta", 5.329, 3.518, 10.236], ["Ta", 7.068, 8.613, 10.37], ["Ta", 2.317, 3.308, 10.801], ["Ta", 0.313, 5.443, 11.496], ["Ta", 3.311, 6.235, 11.548], ["Ta", 7.057, 5.494, 11.589], ["Ta", 5.651, 7.865, 12.509], ["Ta", 4.783, 3.992, 12.774], ["Ta", 0.212, 2.41, 12.781], ["Ta", 2.085, 4.515, 13.535], ["Ta", 2.911, 1.903, 13.551], ["Ta", -0.614, 5.023, 14.305], ["Ta", 3.957, 6.605, 14.312], ["Ta", 6.477, 5.252, 14.577], ["Ta", 6.231, 8.107, 15.497], ["Ta", 4.137, 3.622, 15.539], ["Ta", 1.139, 2.83, 15.59], ["Ta", 1.491, 5.92, 16.286], ["Ta", 7.894, 6.001, 16.716], ["Ta", 4.503, 6.131, 16.85], ["Ta", -0.376, 3.943, 17.638], ["Ta", 6.193, 3.919, 17.673], ["Ta", 2.809, 3.915, 17.839], ["Ta", 1.239, 1.797, 18.691], ["Ta", 2.832, 7.092, 18.786], ["Ta", 6.229, 7.094, 18.777], ["Ta", 7.85, 4.955, 19.782], ["Ta", 1.222, 4.962, 19.796], ["Ta", 4.569, 4.999, 19.808], ["Ta", 4.543, 8.105, 20.842], ["Ta", 2.882, 2.88, 20.832], ["Ta", -0.413, 2.87, 20.834], ["Ta", 6.194, 6.013, 21.891], ["Ta", 2.888, 6.001, 21.896], ["Ta", 1.243, 0.777, 21.875], ["Ta", 6.195, 9.145, 22.917], ["Ta", 4.545, 3.92, 22.94], ["Ta", 1.234, 3.905, 22.942]], "upper_crystal": {"fills_the_heights_above_A": 23.45, "vectors_A": [[-3.3048, 0.0, 0.0], [1.6524, -5.2254, 0.0], [1.6524, -2.0902, 1.0451]], "atoms_A": [["Ta", 4.544, 4.964, 19.792]]}}, "run_times": ["r²SCAN relaxation between two leads, in our DFT code (98 atoms): 199 s on 32 vCPUs (AMD EPYC).", "r²SCAN transmission in our DFT code (140 atoms): 83 s on one H100.", "PBEsol transmission in our DFT code (140 atoms): 107 s on one H100.", "LAK transmission in our DFT code (140 atoms): 121 s on one H100.", "PBEsol+SOC transmission in our DFT code (140 atoms): 590 s on one H100."]}